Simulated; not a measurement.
{"formula": "BaCuCrTe3", "space_group": "Cmcm", "property": "electric field gradients and quadrupole couplings", "method": {"name": "r²SCAN+rVV10", "program": "dft", "known_error": "In our tests on 74 crystals, none a known magnet or with a U, 83 quadrupole couplings lay typically 10% from the measured ones, but small ones can be far off, and in four salts with nearly degenerate d orbitals Fe's Mössbauer splittings were mostly 1.6 to 3 times too large."}, "notes": ["The gradients are for atoms at rest. Vzz is the tensor's principal value of largest size. A coupling is the size of eQVzz/h, for the isotope's tabulated quadrupole moment Q (Stone, IAEA, INDC(NDS)-0833, 2021). A site's number counts its element's sites in the structure's order.", "Spin–orbit coupling is left out, which can move the gradients at and beside Te. In our tests it moved some heavy elements' by next to nothing, and Bi's in Bi₂Se₃ by over half.", "The gradients are those of the magnetic state, whose order, uneven filling of the orbitals or slight distortion can give a site a gradient or an asymmetry that the structure's symmetry forbids. Where it makes a site's atoms differ, the largest is given. An NQR line leaves out the hyperfine field of that order, which would split it.", "The remaining notes are on the crystal's structure and ground state.", "r²SCAN+rVV10 can give a metal moments that are too large, or that the real one lacks, and can choose the wrong order."], "caution": "Some of these results are doubtful; see the notes after them.", "structure": {"cell": {"a": 4.264, "b": 14.19, "c": 10.842}, "sites": [["Ba", "4c", 0, 0.2416, 0.25], ["Cu", "4c", 0, 0.5381, 0.25], ["Cr", "4a", 0, 0, 0], ["Te", "4c", 0, 0.9362, 0.25], ["Te", "8f", 0, 0.3728, 0.5412]], "relaxed_in": "r²SCAN+rVV10", "starting_structure": "a calculated one from the Open Quantum Materials Database"}, "values": {"sites": {"Ba": {"Vzz_1e21_V_per_m2": -0.68, "asymmetry": 0.18, "isotope": "137Ba", "quadrupole_coupling_size_MHz": 3.9, "highest_NQR_line_MHz": 1.96}, "Cu": {"Vzz_1e21_V_per_m2": -0.5, "asymmetry": 0.65, "Vzz_axis": "along c", "isotope": "63Cu", "quadrupole_coupling_size_MHz": 2.67, "highest_NQR_line_MHz": 1.43}, "Cr": {"Vzz_1e21_V_per_m2": 0.72, "asymmetry": 0.02, "isotope": "53Cr", "quadrupole_coupling_size_MHz": 2.62, "highest_NQR_line_MHz": 1.31}, "Te1": {"Vzz_1e21_V_per_m2": 14.8, "asymmetry": 0.05}, "Te2": {"Vzz_1e21_V_per_m2": 6.36, "asymmetry": 0.88}}}, "ground_state": {"method": "r²SCAN+rVV10", "program": "dft", "energy_above_hull_meV_per_atom": 58, "magnetic_order": "ferromagnetic", "kind_of_order_is_decided_in_this_method": false}, "notes_on_the_results": {"notes": ["At Cu, a coarser mesh of k-points changes the gradient by 7%.", "By Löwdin's projections, Cu's d orbitals hold 9.80 electrons, and dxy + dx²−y² − (dxz + dyz)/2 − dz² is 0.00, with z along the axis of Vzz. These counts move charge from anions to cations, so they compare only between sites with like neighbours, and to about 0.03 electron. A positive imbalance makes Vzz more positive, but uneven p orbitals, which aren't counted, often outweigh it.", "At Ba, Cr, Te1 and Te2, a coarser mesh of k-points may change the gradient by up to a quarter, or by 0.04 × 10²¹ V/m² where it is small.", "Where the asymmetry is near 1, Vzz's sign and axis say little.", "The remaining notes are on the crystal's structure and ground state.", "The magnetic order is undecided, since the lowest states are too close to rank with confidence."]}, "run_times": {"this_property": ["r²SCAN+rVV10 single point with electric field gradients, 2 runs (12 atoms, spin-polarised): 61 s (288 k-points) and 93 s (600 k-points) on 16 vCPUs (AMD EPYC).", "r²SCAN+rVV10 single point (12 atoms, 288 k-points, spin-polarised): 88 s on 16 vCPUs (AMD EPYC).", "Together these used 65 vCPU-minutes."]}}